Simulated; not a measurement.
{"formula": "Bi12SiO20", "space_group": "I23", "property": "relaxed structure and ground state", "method": {"name": "r²SCAN0", "program": "dft", "in_general": "The crystal is relaxed with density functional theory in a plane-wave PAW code, using r²SCAN0, a hybrid of r²SCAN with a quarter of exact exchange, with spin. DFT starts from a learned potential's guess (PET-MAD or PET-OMat) where that lies near the starting structure, and from the starting structure too where the guess goes far. A few collinear magnetic orders are tried wherever a moment survives, and the relaxation keeps the starting symmetry unless such an order lowers it. All this is at 0 K, for perfectly ordered crystals, without zero-point energy, spin–orbit coupling, a Hubbard U or long-range dispersion forces. Here r²SCAN relaxes each crystal first and searches its magnetic orders. r²SCAN0 then relaxes it again on a coarser k-mesh, and its energy is corrected to the usual mesh by the change that r²SCAN shows between the two. In HSE06, where we tested it, that leaves an error of about 2 meV per atom in an insulator, and up to 20 in a metal. Where both functionals give a crystal no moments and a gap of over 0.15 eV, and r²SCAN shows that the coarser mesh displaces its structure, that is corrected in the same way.", "caveats": ["Spin–orbit coupling, which is left out, may narrow this gap. In our tests on 266 insulators with bismuth, pooled over methods from PBE and r²SCAN to hybrids and G₀W₀, it took 0.45 eV off the gap in the median, and up to 1.7."]}, "structure": {"cell": {"a": 10.097}, "sites": [["Bi", "24f", 0.0173, 0.1757, 0.3177], ["Si", "2a", 0, 0, 0], ["O", "8c", 0.1957, 0.1957, 0.1957], ["O", "8c", 0.4062, 0.4062, 0.4062], ["O", "24f", 0.0152, 0.3653, 0.7476]], "relaxed_in": "r²SCAN0", "starting_structure": "a measured one from the Crystallography Open Database", "before_relaxation": {"space_group": "I23", "cell": {"a": 10.104}, "sites": [["Bi", "24f", 0.0159, 0.1757, 0.3173], ["Si", "2a", 0, 0, 0], ["O", "8c", 0.1965, 0.1965, 0.1965], ["O", "8c", 0.406, 0.406, 0.406], ["O", "24f", 0.0147, 0.3655, 0.7528]]}}, "values": {"volume_Å3_per_atom": 15.6, "density_g_per_cm3": 9.21, "formation_energy_eV_per_atom": -1.384, "band_gap_eV": 4.7, "least_direct_gap_eV": 5.02, "magnetic_order": "none"}, "measured": ["Measured at an unlisted temperature: a = 10.104 Å (Appl. Phys. A 74, S1016, 2002; COD 1533225). The relaxed volume is 0.2% smaller. In the measured cell, the relaxed fractional coordinates put every atom within 0.06 Å of its measured place."], "notes_on_the_results": {"notes": ["Relaxed Bi₁₂SiO₂₀: space group I23, 33 atoms in the primitive cell, 15.60 Å³ per atom, 9.21 g/cm³", "Neighbours: Bi has 5 O (3 at 2.05 to 2.19 and 2 at 2.62 to 2.66 Å) [1 more O at 3.10 Å]. Si has 4 O at 1.64 Å [SiO₄ tetrahedron]. O1 has 3 Bi at 2.19 Å. O2 has 1 Si at 1.64 Å and 3 Bi at 2.66 Å. O3 has 3 Bi (1 at 2.05, 1 at 2.19 and 1 at 2.62 Å, the nearest two 122° apart). The shortest Bi–Bi distance is 3.57 Å and Bi–Si 3.67 Å.", "Formation energy: −1.384 eV per atom, from rhombohedral Bi (space group R-3m), Si (space group Fd-3m) and O₂ molecules.", "Magnetism: no moments.", "r²SCAN had relaxed the crystal to 15.83 Å³ per atom.", "Band gap (r²SCAN0): 4.70 eV, indirect, from Γ to a point near k = (0.82, 0, 0). The least direct gap is 5.02 eV, at a point near k = (0.54, 0, 0). Spin–orbit coupling, which is left out, may narrow this gap. In our tests on 266 insulators with bismuth, pooled over methods from PBE and r²SCAN to hybrids and G₀W₀, it took 0.45 eV off the gap in the median, and up to 1.7. On this structure r²SCAN's gap is 3.01 eV, and its least direct gap is 3.31 eV. Here k is in the reciprocal axes of the conventional cell."]}, "run_times": {"this_calculation": ["The learned potential PET-MAD, first guess at the structure, which DFT may not use (33 atoms): 16 s on 4 vCPUs (AMD EPYC).", "r²SCAN single point, 2 runs (33 atoms, 3×3×3 k-mesh): 14 s and 86 s (spin-polarised) on 4 vCPUs.", "r²SCAN single point (33 atoms, 5×5×5 k-mesh): 9 s on 16 vCPUs (AMD EPYC).", "r²SCAN relaxation, 2 runs (33 atoms): 25 s (5×5×5 k-mesh, 2 steps) and 33 s (3×3×3 k-mesh, 8 steps) on 16 vCPUs (AMD EPYC).", "r²SCAN0 relaxation (33 atoms, 3×3×3 k-mesh, 7 steps): 8.3 min on 16 vCPUs (AMD EPYC).", "r²SCAN single point with band energies, 3 runs (33 atoms, 3×3×3 k-mesh): from 20 s (bands at 25 k-points) to 28 s (bands at 28 k-points) on 16 vCPUs (AMD EPYC), summing to 72 s.", "r²SCAN0 single point with band energies (33 atoms, 3×3×3 k-mesh, bands at 2 k-points): 2.4 min on 16 vCPUs (Intel Xeon).", "Together these used 3.6 vCPU-hours."]}}